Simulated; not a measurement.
{"formula": "C14H15N3", "space_group": "P-1", "property": "Bader charges", "method": {"name": "r²SCAN+rVV10, with Bader's analysis of the density", "program": "our DFT code", "known_error": "In our tests on over 100 crystals, our DFT code's and VASP's mean charges of an element differed by 0.01 e in the median, and by about 0.3 e at most, in perchlorates, where our DFT code's match a calculation with all the electrons."}, "notes": ["Sites are numbered by element in the order of the structure's list, and are given only where an element's atoms differ by 0.05 e or more.", "A Bader charge is not an oxidation state: in a salt it's usually smaller, and in an alloy it also counts how the atoms share the space.", "Our own script averages the atoms' charges, and gives any maximum of the density on a bond between two like atoms of a non-metal or metalloid to those atoms."], "caution": "The crystal's structure or ground state is in some doubt; see the notes after the results.", "values": {"mean_charges_e": {"C": 0.23, "H": 0.04, "N": -1.26}, "charges_of_unlike_sites_e": {"C1": 0.96, "C2": 0.38, "C3": -0.03, "C4": 0.2, "C5": 0.95, "C6": 0.01, "C7": -0.04, "C8": 0.38, "C9": 0.48, "C10": -0.03, "C11": 0.01, "C12": -0.02, "C13": -0.05, "C14": -0.05, "H1": 0.02, "H2": 0.02, "H3": 0.03, "H4": 0.03, "H5": 0.0, "H6": 0.06, "H7": 0.03, "H8": 0.11, "H9": 0.05, "H10": 0.04, "H11": 0.0, "H12": 0.09, "H13": 0.07, "H14": 0.01, "H15": 0.04}, "mean_basin_volumes_Å3": {"C": 9.6, "H": 6.3, "N": 18.4}}, "structure": {"cell": {"a": 8.031, "b": 9.063, "c": 9.695, "alpha": 63.62, "beta": 65.31, "gamma": 76.9}, "sites": [["C", "2i", 0.001, 0.0972, 0.1749], ["C", "2i", 0.0454, 0.4293, 0.7227], ["C", "2i", 0.0813, 0.6115, 0.6174], ["C", "2i", 0.1569, -0.0002, 0.2061], ["C", "2i", 0.1999, 0.0098, 0.3295], ["C", "2i", 0.2561, 0.9097, 0.1128], ["C", "2i", 0.2612, 0.3978, 0.906], ["C", "2i", 0.2723, 0.2382, 0.6035], ["C", "2i", 0.3149, 0.3111, 0.8018], ["C", "2i", 0.3596, 0.3769, 1.0019], ["C", "2i", 0.4209, 0.8066, 0.1125], ["C", "2i", 0.4127, 0.3318, 0.4351], ["C", "2i", 0.4828, 0.7257, 0.0039], ["C", "2i", 0.479, 0.2127, 0.7911], ["H", "2i", 0.0484, 0.3158, 0.3761], ["H", "2i", -0.0353, 0.3876, 0.6808], ["H", "2i", -0.0375, 0.41, 0.8516], ["H", "2i", 0.1563, 0.6594, 0.6589], ["H", "2i", 0.162, 0.632, 0.4881], ["H", "2i", 0.1417, 0.4819, 0.912], ["H", "2i", 0.1513, 0.221, 0.5893], ["H", "2i", 0.2008, 0.9167, 0.025], ["H", "2i", 0.3132, 0.4433, 0.0819], ["H", "2i", 0.3273, 0.1139, 0.6604], ["H", "2i", 0.3526, 0.4476, 0.3666], ["H", "2i", 0.406, 0.7428, 0.9284], ["H", "2i", 0.4722, 0.8503, 0.2913], ["H", "2i", 0.4719, 0.6384, 0.5518], ["H", "2i", 0.466, 0.2567, 0.362], ["N", "2i", 0.1239, 0.8229, 0.8549], ["N", "2i", 0.2321, 0.0191, 0.4311], ["N", "2i", 0.2097, 0.3202, 0.7178]], "relaxed_in": "r²SCAN+rVV10", "starting_structure": "a measured one from the Crystallography Open Database"}, "ground_state": {"method": "r²SCAN+rVV10", "program": "our DFT code", "energy_above_hull_meV_per_atom": 217, "magnetic_order": "none"}, "notes_on_the_results": {"notes": ["The remaining notes are on the crystal's structure and ground state.", "Its volume ends 10% smaller and its cell's a ends 8% shorter than in the measured structure from which it began. The calculation leaves out thermal and zero-point expansion.", "In our tests on crystals of molecules, so narrow a gap in r²SCAN+rVV10 was typically 25 to 40% narrower than HSE06's, which may itself be too narrow."]}, "run_times": {"this_property": ["Our DFT code, r²SCAN+rVV10 single point with Bader charges (64 atoms, 80 k-points): 85 s on 16 vCPUs (Intel Xeon)."]}}